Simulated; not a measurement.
{"formula": "KAlTi2O6", "space_group": "C2/c", "property": "band gap", "method": {"name": "HSE06, without phonons or spin–orbit coupling, but for the values that name the coupling", "program": "dft"}, "notes": ["HSE06's band edges were sought on its k-mesh, at points where the ground state's bands lie at or near their edges, and where its own levels pointed to a narrower gap. So a place that symmetry doesn't fix is usually taken from those bands, and is only rough.", "Coordinates of k are in the reciprocal axes of the conventional cell."], "structure": {"cell": {"a": 9.126, "b": 11.439, "c": 6.131, "beta": 112.49}, "sites": [["K", "4e", 0, 0.1039, 0.25], ["Al", "4e", 0, 0.799, 0.25], ["Ti", "8f", 0.144, 0.4191, 0.1545], ["O", "8f", 0.0734, 0.282, 0.0116], ["O", "8f", 0.122, 0.4602, 0.4444], ["O", "8f", 0.1442, 0.1042, 0.7274]], "relaxed_in": "r²SCAN", "starting_structure": "a calculated one from the Alexandria database"}, "values": {"band_gap_eV": 5.03, "gap_type": "indirect, but nearly direct", "valence_top_at": "near k = (0.01, 1, −0.25)", "conduction_bottom_at": "zone-boundary point k = (0, 1, 0)", "least_direct_gap_eV": 5.06, "least_direct_gap_at": "near k = (0.02, 0.93, −0.14)", "band_gap_with_spin_orbit_eV": 5.03}, "ground_state": {"method": "r²SCAN", "program": "dft", "energy_above_hull_meV_per_atom": 57, "band_gap_eV": 3.84, "magnetic_order": "none"}, "notes_on_the_results": {"notes": ["At their nearest, the two edges' k-points lie 0.27 Å⁻¹ apart.", "Spin–orbit coupling doesn't change the gap in r²SCAN on this structure, and so is taken not to change HSE06's."], "on_the_method": {"known_error": "In our tests on 35 oxides of early transition metals to which it gave over 4 eV, HSE06's gap was always wider than the measured one, mostly an edge of absorption, by 1.0 eV on average."}}, "run_times": {"this_property": ["HSE06 single point with band energies (20 atoms, 3×3×3 k-mesh, bands at 9 k-points): 23 s on 16 vCPUs (Intel Xeon).", "r²SCAN+SOC single point with band energies (20 atoms, 36 k-points, with a search for the band edges over many further k-points): 10 s on 16 vCPUs (AMD EPYC).", "Together these used 8.8 vCPU-minutes.", "Of these, the runs added for a study of the band edges with spin–orbit coupling (methods run: r²SCAN+SOC) used 2.7 vCPU-minutes.", "A calculation may also rest on runs that weren't added for it."]}}